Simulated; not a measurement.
{"material": "amorphous SiO₂/largely crystalline HfO₂ with an oxide layer of 75% Ba and 25% Ag", "family": "dipole layers between amorphous silica and largely crystalline hafnia", "design": {"dopant": "Ba", "codopant": "Ag", "share": 25}, "added_cations_1e14_per_cm2": {"Ag": 1.81, "Ba": 5.44}, "method": "Learned potentials made this structure. NEP89 quenched the two films, and PET-MAD relaxed them, and then, with every mass set to 25 u, melted the middle of the stack at 5000 K, held it at 3200 K for 4.5 ps, cooled it to 1400 K in 9 ps and then to 100 K, and relaxed it. r²SCAN at 500 eV (PAW, Γ point, dipole correction) then relaxed it for up to 12 steps, towards 0.12 eV/Å. Atoms tagged 0 stayed where the potentials put them, and those tagged 2 moved as one body. The undoped stacks' and crystalline oxides' values were calculated beforehand in the DFT code, with the same PAW files. A threshold shift is the vacuum step of a blank, which is the same stack with a layer of HfO₂, less this stack's.", "check_against_measurements": "This method missed its check: for six elements, differences between mean shifts were 0.32 V off, where 0.25 was allowed and predicting no change gives 0.44. That supports a large change's direction, and not its size. The other quantities are unchecked. No measured shift was compared for Ag. No measured shift was compared for Ba.", "limits": "There is no silicon channel, gate metal or fixed charge, and the layer was put at the interface by hand. The potentials have no explicit long-range electrostatics. PET-MAD's energies favour large dipoles more than r²SCAN's do, so it probably exaggerates differences between layers. The slab's free faces can set its gap. The melt's height is fixed by an assumed volume for each oxide, which the added thickness mostly repeats.", "note": "This is one small glass. Its step scatters from glass to glass by 0.6 to 1.2 V, depending on the layer, so only the mean of many is a prediction. A state's shares are as the DFT code divides it among the atoms, and another division would give other shares.", "zero_of_the_shifts": "The blank only adds HfO₂ to HfO₂, which should shift nothing, yet its vacuum step lies 0.26 ± 0.05 V from that of the stack with no layer, for an unknown cause. So the zero of these shifts is unsure by about that much, and those from the blank were mostly more negative than the measured ones.", "threshold_shift_of_all_cells_V": {"mean": -1.365, "standard_error": 0.095, "cells": 126, "mean_from_the_stack_with_no_layer": -1.102}, "r2SCAN": {"vacuum_step_hafnia_less_silica_eV": 0.348, "slab_gap_eV": 2.406, "highest_filled_state_shares": {"O": 0.69, "Si": 0.0, "Hf": 0.01, "Ba": 0.05, "Ag": 0.26}, "lowest_empty_state_shares": {"O": 0.46, "Si": 0.04, "Hf": 0.03, "Ba": 0.22, "Ag": 0.25}, "threshold_shift_V": -1.898, "largest_force_left_eV_per_angstrom": 0.119, "dopants": {"Ag": {"effective_coordination_number": 2.85, "oxygen_bond_angstrom": 2.2, "share_of_its_oxygens_on_Si": 0.67, "share_of_its_oxygens_on_Hf": 0.33}, "Ba": {"effective_coordination_number": 5.01, "oxygen_bond_angstrom": 2.664, "share_of_its_oxygens_on_Si": 0.65, "share_of_its_oxygens_on_Hf": 0.39}}, "Si_O_Si_bridges": 43, "oxygens_on_one_Si": 10, "O_O_bonds": 0}, "structure_from_the_learned_potentials": {"cell_angstrom": [10.5, 10.5, 30.0], "elements": "O O Si O O O O O O O Si O O O Si Si O O Si Si O O Si Si O O Si O Si Si O Si Si Si Si Si O Si Si O Si O Si O O O O O Si O O O O O O Si O O O O O O O Si O O Si O O O O O Hf O O Hf O O O O O Hf Hf Hf O Hf O O O O Hf O O O Hf O O Hf Hf O O O O O O O Hf O O O Hf Hf Hf O O O O O O O O Hf O O O Hf Hf Hf O Hf O Hf O O Hf O O O O Hf Hf Hf O O O O O Ba Ag Ba O O O Ag Ba Ba Ba O Ba", "tags": "010111010010110100001001011111000111000000000101000011110111110111111000211212212211112222212211112211211212211121122121221121121222211211221221111111111111111", "positions_angstrom": [[8.918, 8.432, 8.615], [1.805, 10.432, 13.373], [9.775, 1.052, 7.381], [8.176, 10.386, 10.269], [8.788, 7.939, 11.166], [4.667, 8.402, 12.289], [4.837, 8.443, 8.213], [9.58, 9.878, 12.88], [6.283, 1.078, 8.829], [0.777, 1.049, 6.794], [4.009, 7.074, 13.011], [5.702, 6.305, 5.784], [0.932, 10.244, 10.878], [4.689, 6.922, 10.198], [7.134, 6.383, 6.657], [0.69, 9.776, 12.462], [3.78, 4.45, 5.529], [2.109, 9.531, 5.669], [1.842, 8.138, 6.51], [5.511, 2.351, 8.183], [0.573, 8.105, 12.476], [2.535, 3.349, 7.483], [4.111, 5.93, 6.18], [8.044, 3.885, 10.703], [6.579, 3.515, 7.96], [8.77, 7.302, 13.759], [0.498, 1.147, 10.2], [4.167, 3.983, 11.927], [9.375, 8.23, 12.651], [8.125, 8.805, 9.992], [4.159, 5.885, 7.804], [8.142, 3.76, 7.682], [2.794, 3.078, 9.052], [10.479, 3.386, 12.347], [2.772, 4.736, 11.511], [10.374, 7.286, 17.107], [8.94, 2.442, 7.082], [2.239, 0.499, 6.367], [9.228, 8.556, 7.024], [8.087, 7.658, 6.255], [5.133, 6.892, 8.647], [8.111, 5.044, 6.657], [3.501, 2.99, 6.218], [4.367, 2.756, 9.252], [4.866, 2.257, 6.709], [9.324, 4.293, 11.636], [2.849, 6.98, 5.861], [6.744, 4.688, 11.334], [3.508, 9.333, 8.542], [3.264, 0.193, 7.648], [6.653, 6.576, 8.199], [2.259, 8.384, 8.079], [6.521, 8.552, 10.16], [2.883, 6.248, 12.087], [1.472, 4.086, 12.264], [5.017, 8.485, 10.72], [0.204, 7.961, 6.567], [2.512, 4.42, 9.942], [7.605, 2.339, 10.8], [5.273, 6.031, 13.178], [3.286, 7.6, 14.313], [0.029, 2.028, 11.469], [8.663, 4.085, 9.193], [6.931, 0.918, 10.371], [3.819, 9.527, 10.134], [1.173, 6.28, 17.095], [5.622, 4.544, 12.55], [1.898, 1.867, 9.677], [10.131, 3.289, 13.91], [9.102, 10.183, 6.772], [2.8, 1.732, 5.436], [9.939, 0.973, 9.001], [10.368, 7.958, 24.137], [5.117, 10.325, 20.925], [8.591, 2.546, 20.774], [6.867, 2.71, 24.14], [1.667, 5.071, 20.9], [1.62, 4.003, 24.511], [3.368, 1.234, 22.75], [10.363, 5.116, 19.044], [10.366, 9.209, 22.554], [3.368, 2.708, 24.138], [5.165, 1.107, 19.386], [10.406, 9.022, 20.428], [8.664, 7.819, 20.591], [8.547, 6.302, 19.203], [8.618, 1.564, 24.564], [3.368, 6.485, 22.752], [6.869, 6.484, 22.751], [8.616, 9.253, 24.512], [8.618, 5.372, 23.039], [1.626, 10.322, 20.856], [10.368, 6.487, 22.748], [1.616, 1.562, 24.562], [1.643, 1.111, 19.005], [5.127, 7.842, 20.558], [1.676, 1.346, 17.065], [10.359, 3.69, 20.441], [3.368, 7.958, 24.139], [5.117, 1.562, 24.563], [1.636, 2.592, 20.44], [3.342, 7.54, 18.801], [10.367, 1.236, 22.751], [6.844, 2.292, 18.866], [6.935, 5.043, 18.95], [5.118, 6.812, 24.564], [5.148, 6.349, 19.025], [6.867, 9.208, 22.555], [10.367, 3.959, 22.557], [6.88, 10.323, 18.937], [6.877, 8.901, 20.389], [8.594, 1.136, 19.346], [6.869, 7.957, 24.138], [5.299, 6.048, 17.03], [1.586, 7.794, 20.611], [5.113, 4.003, 24.512], [8.614, 4.004, 24.514], [0.057, 8.374, 15.981], [6.868, 1.235, 22.752], [5.152, 2.535, 20.812], [8.62, 6.812, 24.564], [5.118, 0.122, 23.039], [8.625, 10.342, 20.914], [10.167, 2.39, 18.802], [3.367, 3.958, 22.554], [3.412, 3.692, 20.411], [6.862, 3.715, 20.454], [1.616, 0.123, 23.036], [5.114, 5.087, 20.808], [5.117, 5.373, 23.039], [5.117, 9.252, 24.512], [8.616, 0.124, 23.039], [6.867, 3.957, 22.556], [3.324, 5.007, 18.871], [3.354, 8.928, 20.39], [1.616, 9.253, 24.51], [3.414, 10.322, 18.901], [8.593, 5.078, 20.908], [3.368, 9.207, 22.554], [10.368, 2.708, 24.14], [1.698, 6.291, 19.211], [1.617, 5.373, 23.039], [1.616, 6.812, 24.564], [3.636, 2.343, 18.798], [5.837, 0.447, 11.41], [6.9, 7.561, 18.769], [10.401, 7.714, 18.708], [0.911, 6.15, 14.207], [3.321, 6.457, 16.259], [4.491, 3.592, 16.395], [2.512, 4.43, 15.414], [5.98, 3.545, 13.753], [10.332, 10.404, 18.954], [8.025, 3.318, 13.985], [7.029, 7.352, 15.716], [3.665, 1.165, 12.0], [2.164, 9.704, 15.874], [8.978, 6.429, 17.058], [0.466, 3.504, 16.501]]}, "structure_after_r2SCAN": {"cell_angstrom": [10.5, 10.5, 30.0], "elements": "O O Si O O O O O O O Si O O O Si Si O O Si Si O O Si Si O O Si O Si Si O Si Si Si Si Si O Si Si O Si O Si O O O O O Si O O O O O O Si O O O O O O O Si O O Si O O O O O Hf O O Hf O O O O O Hf Hf Hf O Hf O O O O Hf O O O Hf O O Hf Hf O O O O O O O Hf O O O Hf Hf Hf O O O O O O O O Hf O O O Hf Hf Hf O Hf O Hf O O Hf O O O O Hf Hf Hf O O O O O Ba Ag Ba O O O Ag Ba Ba Ba O Ba", "tags": "010111010010110100001001011111000111000000000101000011110111110111111000211212212211112222212211112211211212211121122121221121121222211211221221111111111111111", "positions_angstrom": [[8.918, 8.432, 8.615], [1.908, 10.261, 13.339], [9.775, 1.052, 7.381], [8.192, 10.342, 10.296], [8.836, 7.857, 11.159], [4.681, 8.364, 12.303], [4.837, 8.443, 8.213], [9.705, 9.679, 12.907], [6.283, 1.078, 8.829], [0.777, 1.049, 6.794], [4.106, 6.982, 12.984], [5.702, 6.305, 5.784], [0.958, 10.198, 10.848], [4.693, 6.946, 10.192], [7.134, 6.383, 6.657], [0.794, 9.624, 12.411], [3.78, 4.45, 5.529], [2.109, 9.531, 5.669], [1.842, 8.138, 6.51], [5.511, 2.351, 8.183], [0.716, 7.956, 12.356], [2.535, 3.349, 7.483], [4.111, 5.93, 6.18], [8.052, 3.828, 10.693], [6.579, 3.515, 7.96], [9.037, 7.037, 13.725], [0.514, 1.116, 10.206], [4.179, 3.921, 11.863], [9.536, 8.029, 12.619], [8.153, 8.757, 10.024], [4.159, 5.885, 7.804], [8.142, 3.76, 7.682], [2.794, 3.078, 9.052], [10.497, 3.336, 12.339], [2.795, 4.703, 11.474], [10.937, 6.76, 17.166], [8.94, 2.442, 7.082], [2.239, 0.499, 6.367], [9.228, 8.556, 7.024], [8.087, 7.658, 6.255], [5.133, 6.892, 8.647], [8.111, 5.044, 6.657], [3.501, 2.99, 6.218], [4.367, 2.756, 9.252], [4.866, 2.257, 6.709], [9.322, 4.219, 11.636], [2.849, 6.98, 5.861], [6.736, 4.626, 11.25], [3.508, 9.333, 8.542], [3.264, 0.193, 7.648], [6.653, 6.576, 8.199], [2.259, 8.384, 8.079], [6.552, 8.504, 10.168], [2.944, 6.19, 12.08], [1.484, 4.041, 12.196], [5.043, 8.518, 10.737], [0.204, 7.961, 6.567], [2.519, 4.44, 9.9], [7.616, 2.279, 10.793], [5.361, 5.94, 13.088], [3.413, 7.402, 14.344], [0.031, 1.964, 11.487], [8.663, 4.085, 9.193], [6.931, 0.865, 10.366], [3.815, 9.524, 10.132], [1.827, 5.906, 17.086], [5.648, 4.447, 12.484], [1.9, 1.867, 9.68], [10.202, 3.241, 13.911], [9.102, 10.183, 6.772], [2.8, 1.732, 5.436], [9.939, 0.973, 9.001], [11.042, 7.319, 24.131], [5.78, 9.706, 20.898], [9.262, 1.93, 20.779], [7.542, 2.071, 24.133], [2.341, 4.474, 20.883], [2.295, 3.364, 24.505], [4.042, 0.596, 22.744], [11.048, 4.53, 19.019], [11.04, 8.57, 22.547], [4.042, 2.07, 24.131], [5.835, 0.512, 19.379], [11.062, 8.448, 20.429], [9.298, 7.201, 20.631], [9.203, 5.699, 19.24], [9.292, 0.925, 24.558], [4.042, 5.847, 22.746], [7.543, 5.846, 22.745], [9.291, 8.614, 24.505], [9.292, 4.734, 23.033], [2.295, 9.728, 20.841], [11.043, 5.848, 22.742], [2.291, 0.923, 24.556], [2.321, 0.576, 18.989], [5.799, 7.228, 20.539], [2.342, 1.013, 17.056], [11.024, 3.099, 20.435], [4.042, 7.32, 24.132], [5.792, 0.924, 24.557], [2.301, 1.997, 20.438], [4.01, 6.953, 18.821], [11.042, 0.597, 22.745], [7.526, 1.693, 18.869], [7.585, 4.45, 18.953], [5.793, 6.174, 24.557], [5.798, 5.749, 19.028], [7.541, 8.569, 22.549], [11.041, 3.321, 22.551], [7.552, 9.718, 18.917], [7.538, 8.295, 20.382], [9.266, 0.544, 19.345], [7.544, 7.319, 24.132], [5.861, 5.506, 17.01], [2.228, 7.206, 20.587], [5.788, 3.365, 24.506], [9.289, 3.366, 24.507], [0.381, 7.886, 16.055], [7.542, 0.597, 22.746], [5.828, 1.918, 20.818], [9.294, 6.173, 24.558], [5.792, -0.516, 23.032], [9.305, 9.731, 20.888], [10.816, 1.819, 18.798], [4.042, 3.32, 22.547], [4.082, 3.101, 20.413], [7.526, 3.096, 20.447], [2.291, -0.516, 23.03], [5.763, 4.468, 20.791], [5.792, 4.734, 23.033], [5.791, 8.614, 24.506], [9.291, -0.515, 23.032], [7.542, 3.319, 22.549], [3.963, 4.414, 18.842], [4.013, 8.347, 20.37], [2.29, 8.614, 24.503], [4.061, 9.751, 18.869], [9.275, 4.45, 20.891], [4.042, 8.568, 22.548], [11.042, 2.07, 24.133], [2.367, 5.722, 19.203], [2.291, 4.734, 23.033], [2.291, 6.174, 24.558], [4.313, 1.768, 18.814], [5.813, 0.341, 11.36], [7.573, 6.966, 18.74], [10.938, 7.141, 18.754], [1.14, 5.896, 14.265], [3.988, 6.057, 16.051], [4.704, 3.115, 16.417], [2.808, 3.987, 15.239], [6.034, 3.38, 13.611], [11.039, 9.822, 18.911], [8.076, 3.233, 13.978], [7.634, 6.969, 15.98], [3.688, 1.18, 12.157], [2.383, 9.362, 15.813], [9.633, 5.766, 17.063], [0.855, 3.09, 16.508]]}, "run_times": ["melt and quench of 2 cells with the learned potential PET-MAD, 64 runs (159 atoms): 2,078 to 5,082 s each on 4 vCPUs (AMD EPYC, Intel Xeon).", "r²SCAN relaxation, 126 runs (159 atoms): 127 to 819 s each on 16 vCPUs (AMD EPYC, Intel Xeon).", "HSE06 single point, 4 runs (159 atoms): 568 to 1,014 s each on 16 vCPUs (AMD EPYC, Intel Xeon)."]}